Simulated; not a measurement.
{"formula": "Sn3B3O7F", "space_group": "Pna2_1", "property": "relaxed structure and formation energy", "method": {"name": "r²SCAN", "program": "dft", "known_error": "On oxides and halides in our tests, it missed measured formation enthalpies by 0.07 eV per atom and volumes by 1% on average. Its competing phases and elements may have used any of our builds. Put on one zero, their energies agreed within 0.13 meV per atom in nine of ten, but about one magnetic run in fifty ended in another state."}, "notes": ["The values with spin–orbit coupling rest on a further run, with no atom moved. All the others leave it out.", "The hull is built from a list of measured and predicted phases of these elements, in the same method. Most of those were relaxed by a learned potential and then loosely by DFT, which in a few left the potential's cell as it was.", "A label such as Sn1 counts that element's sites, in the structure's order.", "Our list of phases has no other structure of this formula, so none was compared.", "The gap in r²SCAN is typically 20 to 30% too narrow, by our tests."], "structure": {"cell": {"a": 9.305, "b": 7.734, "c": 12.263}, "sites": [["Sn", "4a", 0.0161, 0.1741, 0.0193], ["Sn", "4a", -0.0155, 0.3715, 0.5], ["Sn", "4a", 0.2212, 0.3985, 0.2487], ["B", "4a", 0.17, 0.4239, 0.8203], ["B", "4a", 0.2215, 0.7667, 0.1723], ["B", "4a", 0.2065, 0.5718, 0.6402], ["O", "4a", 0.0755, 0.5901, 0.5752], ["O", "4a", 0.1206, 0.4208, 0.924], ["O", "4a", 0.1646, 0.6133, 0.1369], ["O", "4a", 0.1691, 0.5701, 0.7581], ["O", "4a", 0.1961, 0.2182, 0.1215], ["O", "4a", 0.2236, 0.9084, 0.1074], ["O", "4a", 0.221, 0.2695, 0.7763], ["F", "4a", 0.0743, 0.9268, 0.684]], "relaxed_in": "r²SCAN", "before_relaxation": {"source": "a calculated one from the Open Quantum Materials Database", "space_group": "Pna2_1", "cell": {"a": 9.123, "b": 7.554, "c": 11.971}, "sites": [["Sn", "4a", 0.0033, 0.1659, 0], ["Sn", "4a", 0.0051, 0.3615, 0.4869], ["Sn", "4a", 0.2105, 0.3987, 0.2501], ["B", "4a", 0.1772, 0.428, 0.8143], ["B", "4a", 0.1933, 0.767, 0.1712], ["B", "4a", 0.2224, 0.5744, 0.6279], ["O", "4a", 0.1018, 0.5959, 0.5504], ["O", "4a", 0.1175, 0.4246, 0.9175], ["O", "4a", 0.1259, 0.6128, 0.1405], ["O", "4a", 0.168, 0.5734, 0.7462], ["O", "4a", 0.1729, 0.2197, 0.1182], ["O", "4a", 0.2072, 0.9032, 0.0978], ["O", "4a", 0.2487, 0.2745, 0.7782], ["F", "4a", 0.09, 0.9534, 0.6691]]}}, "values": {"formation_energy_eV_per_atom": -2.149, "energy_above_hull_meV_per_atom": 0, "cohesive_energy_eV_per_atom": 5.66, "band_gap_eV": 3.45, "gap_is_direct": false, "least_direct_gap_eV": 3.47, "density_g_per_cm3": 3.91, "volume_Å3_per_atom": 15.76, "magnetic_order": "none", "formation_energy_with_spin_orbit_eV_per_atom": -2.143, "band_gap_with_spin_orbit_eV": 3.43, "least_direct_gap_with_spin_orbit_eV": 3.44, "dimensions_of_bonding": 3, "is_polar": true, "nearest_neighbours_Å": {"B–O": 1.35, "Sn–F": 2.07, "Sn–O": 2.1}, "neighbours": {"Sn1": "3 O (1 at 2.12, 1 at 2.13 and 1 at 2.44 Å) and 1 F at 2.32 Å [SnO₃F, all to one side, with angles of 69 to 145°]", "Sn2": "3 O (2 at 2.10 and 1 at 2.18 Å) [distorted SnO₃ trigonal pyramid]", "Sn3": "1 F at 2.07 Å and 4 O (2 at 2.11 to 2.22 and 2 at 2.74 to 2.94 Å) [SnFO₂ trigonal pyramid; 1 more O at 3.49 Å]", "B1 and B2": "3 O at 1.35 to 1.39 Å", "B3": "4 O at 1.46 to 1.49 Å", "O1, O3 and O5": "1 B at 1.37 to 1.47 Å and 2 Sn at 2.10 to 2.22 Å", "O2": "1 B at 1.35 Å and 2 Sn at 2.10 and 2.44 Å", "O4 and O7": "2 B at 1.36 to 1.49 Å (120 to 123° apart) and 1 Sn at 2.74 to 2.94 Å", "O6": "2 B at 1.35 and 1.48 Å (123° apart)", "F": "2 Sn at 2.07 and 2.32 Å (129° apart)"}, "shortest_distances_of_other_pairs_Å": {"Sn–B": 2.93, "Sn–Sn": 3.52}, "lowest_mixture_of_other_formulas": [{"formula": "Sn3B4O9", "space_group": "P2_1/c", "share_of_atoms": 0.857, "formation_energy_eV_per_atom": -2.142, "structure_is_from": "OQMD"}, {"formula": "Sn4OF6", "space_group": "P2_12_12_1", "share_of_atoms": 0.131, "formation_energy_eV_per_atom": -2.227, "structure_is_from": "the Materials Project"}, {"formula": "SnO2", "space_group": "P4_2/mnm", "share_of_atoms": 0.009, "formation_energy_eV_per_atom": -1.869, "structure_is_from": "the Materials Project"}, {"formula": "Sn", "share_of_atoms": 0.003}], "energy_above_that_mixture_meV_per_atom": -4}, "notes_on_the_results": {"notes": ["DFT reaches this structure both by itself and after a learned potential has taken the relaxation's first steps. No distortion of lower symmetry was looked for, except any that an order of spins or orbitals brings, so the crystal may be unstable against one.", "Through its 3 O and 1 F, Sn1 shares an edge with 1 Sn, and corners with 2 Sn (Sn–O/F–Sn 129°) and 3 B. Through its 3 O, Sn2 shares an edge with 1 Sn, and corners with 1 Sn (Sn–O–Sn 132°) and 3 B. Through its 4 O and 1 F, Sn3 shares edges with 2 B, and corners with 3 Sn (Sn–O/F–Sn 129 to 132°) and 2 B. Through its 3 O, B1 shares corners with 4 Sn and 2 B (B–O–B 120 to 123°). Through its 3 O, B2 shares an edge with 1 Sn, and corners with 1 Sn and 2 B (B–O–B 120 to 123°). Through its 4 O, B3 shares an edge with 1 Sn, and corners with 3 Sn and 2 B (B–O–B 123°).", "The formation energy is relative to grey Sn, α-rhombohedral B, O₂ molecules and F₂ molecules.", "The relaxed crystal is itself among the listed phases, one from OQMD.", "No moments survive from a start with parallel spins.", "The band gap is indirect, from a point near k = (0, 0.09, 0) to Γ. At their nearest, the two edges' k-points lie 0.08 Å⁻¹ apart. The least direct gap lies at Γ. Here k is in the reciprocal axes of the conventional cell."]}, "run_times": {"relaxation_and_ground_state": ["The learned potential PET-MAD, first guess at the structure, which DFT may not use (56 atoms): 26 s on 4 vCPUs (AMD EPYC).", "r²SCAN single point, 3 runs (56 atoms): from 28 s (12 k-points, spin-polarised) to 36 s (54 k-points) on 16 vCPUs (AMD EPYC), summing to 95 s.", "r²SCAN single point (56 atoms, 8 k-points): 29 s on 4 vCPUs (AMD EPYC).", "r²SCAN relaxation, 2 runs (56 atoms): 21 s (8 k-points, 8 steps) and 35 s (12 k-points, 9 steps) on 16 vCPUs (AMD EPYC).", "r²SCAN single point with band energies, 3 runs (56 atoms, 12 k-points): from 10 s (bands at 4 k-points) to 49 s (bands at 47 k-points) on 16 vCPUs (AMD EPYC), summing to 80 s.", "r²SCAN+SOC single point with band energies (56 atoms, 8 k-points, bands at 12 k-points): 98 s on 16 vCPUs (AMD EPYC).", "Together these used 91 vCPU-minutes."]}}